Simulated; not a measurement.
{"formula": "Ni2SiO4", "space_group": "Fd-3m", "property": "the elastic constants, and the bulk, shear and Young's moduli", "method": {"name": "small strains, starting from the crystal as relaxed in AM05", "program": "VASP 6.6.1", "run_in": "AM05", "as_run": ["VASP strained the relaxed crystal, in AM05."], "in_general": "The cell is strained slightly along each independent direction, its atoms are relaxed, and the elastic constants are read from the stresses, in the ground state's own method and magnetic order. The moduli are Hill's means for a dense polycrystal at 0 K. They say how a perfect crystal gives at first, and nothing of when it yields or breaks. Our DFT code, VASP or ABINIT gives the forces and stresses, and our own scripts fit the constants to them. Outside our DFT code they also relax the atoms, and they correct VASP's stress for its cutoff."}, "notes": ["VASP strained the relaxed crystal, in AM05."], "structure": {"origin_choice": 2, "cell": {"a": 8.022}, "sites": [["Ni", "16c", 0, 0, 0], ["Si", "8b", 0.375, 0.375, 0.375], ["O", "32e", 0.2552, 0.2552, 0.2552]], "relaxed_in": "AM05", "starting_structure": "a measured one from the Crystallography Open Database"}, "values": {"bulk_modulus_in_GPa": 216, "shear_modulus_in_GPa": 89, "Young's_modulus_in_GPa": 235}, "notes_on_the_results": {"notes": ["Elastic constants in GPa (atoms relaxed under strains of about 1%, averaged over magnetic domains): C₁₁ = 347, C₁₂ = 150, C₄₄ = 83.0.", "A polycrystal, by Hill's mean: bulk modulus 216 GPa, shear modulus 88.9 GPa, Young's modulus 235 GPa, Poisson's ratio 0.32."]}, "run_times": {"this_calculation": ["The learned potential PET-OMat, finite-difference Hessian to precondition DFT's relaxation, 5 runs (28 atoms): 15 to 17 s each on 4 vCPUs (AMD EPYC), summing to 78 s.", "VASP, AM05 relaxation in a fixed cell for the elastic constants, 5 runs (28 atoms, 192 k-points, spin-polarised): from 8.1 min (2 steps) to 26 min (5 steps) on 32 vCPUs (AMD EPYC), summing to 94 min.", "Together these used 50 vCPU-hours."]}}